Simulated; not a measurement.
{"formula": "Cs3AsSe4", "space_group": "Pnma", "property": "spin–orbit splittings at the band edges", "method": {"name": "r²SCAN with spin–orbit coupling", "program": "dft", "known_error": "In our tests on 11 semiconductors with no atom heavier than tellurium, r²SCAN's split-off energies were typically 5% under the measured ones (in Carrier and Wei, arXiv:cond-mat/0403409), while its gaps are usually too narrow, and its spin splittings have had only one test against measurement (Sakano et al., arXiv:1205.3005)."}, "notes": ["The bands, and so the gap, were made self-consistent with spin–orbit coupling, with no atom moved.", "The crystal has an inversion, which with time reversal keeps every level twofold, so no band's spins are split.", "The remaining notes are on the crystal's structure and ground state.", "The gap in r²SCAN+rVV10 is typically 20 to 30% too narrow, by our tests."], "structure": {"cell": {"a": 9.973, "b": 11.903, "c": 10.132}, "sites": [["Cs", "4c", 0.1548, 0.25, 0.0959], ["Cs", "8d", 0.0389, 0.5391, 0.3018], ["As", "4c", 0.2277, 0.25, 0.5263], ["Se", "4c", 0.0143, 0.25, 0.4308], ["Se", "4c", 0.2088, 0.25, 0.7544], ["Se", "8d", 0.1606, 0.5878, 0.962]], "relaxed_in": "r²SCAN+rVV10", "starting_structure": "a calculated one from the Materials Project"}, "values": {"r²SCAN_gap_without_the_coupling_eV": 1.82, "r²SCAN_gap_with_the_coupling_eV": 1.79, "valence_top_at": "Γ", "conduction_bottom_at": "Γ", "valence_spin_splitting_meV": 0, "valence_spin_splitting_coefficient_α_eV_Å": 0, "conduction_spin_splitting_meV": 0, "conduction_spin_splitting_coefficient_α_eV_Å": 0}, "ground_state": {"method": "r²SCAN+rVV10", "program": "dft", "energy_above_hull_meV_per_atom": 0, "magnetic_order": "none"}, "notes_on_the_results": {"notes": ["Without the coupling, neither edge is a threefold level that lies clear of the other bands, so no split-off energy is given."]}, "run_times": {"this_property": ["r²SCAN single point (32 atoms, 8 k-points): 25 s on 4 vCPUs (AMD EPYC).", "r²SCAN single point (32 atoms, 36 k-points): 17 s on 16 vCPUs (AMD EPYC).", "r²SCAN single point with band energies, 2 runs (32 atoms, 8 k-points): 20 s (bands at 18 k-points) and 36 s (bands at 46 k-points) on 16 vCPUs (AMD EPYC).", "r²SCAN+SOC single point with band energies (32 atoms, 8 k-points, with a search for the band edges over many further k-points): 63 s on 16 vCPUs (AMD EPYC).", "Together these used 38 vCPU-minutes."]}}